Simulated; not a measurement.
{"case": "Na as an interstitial at the interface of β-Si₃N₄ on Si(111)", "method": "The results below are calculated by density functional theory, and not measured. Each follows the name of its functional. The learned potential PET-MAD relaxed 197 starting structures. From its lowest, the roomiest holes, forms found in other regions and displacements of the best, r²SCAN in our DFT code (PAW, 500 eV, Gaussian smearing of 0.1 eV) relaxed 26 to 0.02 eV/Å on a shifted 3×3 k-mesh, and gave the listed sites' values on 6×6. The slab has a dipole correction. Its two ends are held, at the distance that PET-MAD's relaxation or else the clean cell gave, unless r²SCAN's stress across it was over 0.3 GPa and so reset that. HSE06, also in our DFT code, ran on the whole cell at r²SCAN's structures. Its value is its difference from r²SCAN on 3×3, added to r²SCAN's. Taking that on 2×2 instead moves the energies and shifts that are given by up to 0.02 eV. For 1 of HSE06's sites our DFT code warned that a state with a gap or unpaired electrons might lie lower, which wasn't pursued. Band edges are the bulk crystal's in the same functional, placed in the cell by the potential at its atoms. A site has spin only where a moment is given, but HSE06 also allows it on the others that have no wide gap. Nothing has spin–orbit coupling.", "check_against_measurements": "This method failed its check against measurements: at Si/SiO₂, r²SCAN missed six segregation energies from silicon's interior by 0.46 eV (root mean square), binding all five donors and acceptors 0.4 to 0.5 eV too weakly, and HSE06 did no better. Four energies that involve the oxide's interior put the dopant 2.5 to 4.6 eV too high there, and five potential steps missed measured changes in the band offset, mostly at unknown densities of dopant, by 1.06 eV, against 0.64 eV for guessing no change. No measurement tested the offsets themselves, which site is lowest, or any interface but SiO₂ on Si and on SiC.", "numerical_checks": "In 13 cases at insulators, r²SCAN single points in VASP came within 0.06 eV of our DFT code's for one segregation energy each and any shift, and a finer k-mesh moved those by up to 0.03 eV. A longer search found one lower site for that energy, of N by 0.18 eV, and a form of Se in Si that only a dense sheet can take.", "limits": "This is one ordered interface at 0 K, with one dopant atom in each cell. It has no steps, dislocations, vacancies, clusters or second phases, which can dominate a real sample, and nothing tests whether so much of the dopant would dissolve.", "interface": "Calculated figures here are r²SCAN's, unless another method is named. The slab has 32 Å of Si(111), at r²SCAN's lattice constant (a = 5.444 Å), under 14 Å of β-Si₃N₄. The β-Si₃N₄ is stretched by 1.2% in the plane. It is a (0001) film, with one cell on 2×2 of silicon's, and three more Si and two more N atoms join the two crystals. No bond dangles, and hydrogen closes both outer faces. The cell has six Si atoms that bond both to N and to the semiconductor, with which they are counted. They lie over 3.2 Å of height, and of them one has one N neighbour, two have two N neighbours and three have three N neighbours. Five N atoms each bridge two or three of them. The joint is strained, with Si–Si bonds of 2.29 to 2.52 Å and distorted angles, so a dopant can gain by easing it. Joints of 16 compositions were annealed by switching bonds under a model of springs. The learned potential PET-MAD picked and annealed eight fully bonded ones, and this was the lowest of those in r²SCAN, by 0.54 eV a cell. It is a model, and not a measured structure. It was relaxed in r²SCAN with its top free, and its outer atoms at both ends are held from then on. Two dozen coolings of 3 ps with PET-MAD, which began at 700 to 1900 K, all returned to it.", "definitions": "The segregation energy is that of the cell with Na on the lowest site found at the interface, less that with it on the lowest found in one side's interior, both as an interstitial. It is negative where the dopant prefers the interface, which reaches from about 3.2 Å under the boundary to 2.8 Å over it. The boundary is the height at which Si, below, meets β-Si₃N₄. The energies in sites count from that lowest site at the interface. Every cell is neutral and has one dopant, so in an interior too the dopants form a sheet. Its carriers can pass to the other side, 1 to 2 nm away, so that reference isn't a bulk crystal's at a set Fermi level. The shift, or potential step, is the rise that the dopant gives to the bands of β-Si₃N₄ against those of Si, from the electrostatic potential at each side's deep atoms. An offset is the edge of β-Si₃N₄ less that of Si. Na was also tried in place of N or Si, with DFT only where the potential put that near the lowest. Sites that replace different atoms are compared at the chemical potentials that the crystals Si and Si₃N₄ set.", "warnings": ["There is no value at a lower density, so how far the results are from a lone dopant's is untested.", "Some of these results are doubtful; see the notes after them."], "dopant_density_in_1e14_per_cm2": 1.95, "segregation_energy_eV": {"from the interior of Si": {"r2SCAN": -2.02, "HSE06": -1.98}}, "potential_step_eV": {"r2SCAN": -0.28, "HSE06": -0.28}, "lowest_site_at_the_interface": {"relaxed_in": "r2SCAN", "place": "the interface", "sort": "as an interstitial", "height_over_the_boundary_A": -0.6, "neighbours": "5 N at 2.49 to 2.86 Å and 5 Si at 2.66 to 3.07 Å", "moment_muB": {"r2SCAN": 1.0}}, "band_offsets_eV": {"r2SCAN": {"clean": {"valence": -1.01, "conduction": 3.31}, "doped": {"valence": -1.29, "conduction": 3.03}}, "HSE06": {"clean": {"valence": -1.31, "conduction": 3.44}, "doped": {"valence": -1.59, "conduction": 3.16}}}, "over_all_sorts_of_site_in_r2SCAN": {"lowest_sort": {"at the interface": "in place of N", "inside Si": "as an interstitial"}, "segregation_energy_eV": {"from the interior of Si": -2.3}, "potential_step_eV": -0.67}, "sites": [{"relaxed_in": "r2SCAN", "place": "the interior of Si", "sort": "as an interstitial", "height_over_the_boundary_A": -17.0, "neighbours": "10 Si at 2.49 to 2.81 Å", "counts_as_the_interface": false, "energy_eV": {"r2SCAN": 2.03}}, {"relaxed_in": "r2SCAN", "place": "the interior of Si", "sort": "as an interstitial", "height_over_the_boundary_A": -14.5, "neighbours": "10 Si at 2.49 to 2.81 Å", "counts_as_the_interface": false, "energy_eV": {"r2SCAN": 2.02, "HSE06": 1.98}}, {"relaxed_in": "r2SCAN", "place": "the interface", "sort": "as an interstitial", "height_over_the_boundary_A": -1.5, "neighbours": "2 N at 2.50 to 2.72 Å and 9 Si at 2.66 to 3.08 Å", "moment_muB": {"r2SCAN": 1.0}, "counts_as_the_interface": true, "energy_eV": {"r2SCAN": 0.55}, "potential_step_eV": {"r2SCAN": -0.53}}, {"relaxed_in": "r2SCAN", "place": "the interface", "sort": "in place of N", "height_over_the_boundary_A": -1.4, "neighbours": "2 N at 2.47 to 2.86 Å and 8 Si at 2.64 to 3.08 Å", "replaces_atom": 165, "moved_off_that_site_A": 1.4, "largest_move_of_another_atom_A": 0.7, "counts_as_the_interface": true, "energy_eV": {"r2SCAN": -0.28, "HSE06": -0.41}, "potential_step_eV": {"r2SCAN": -0.67, "HSE06": -0.69}}, {"relaxed_in": "r2SCAN", "place": "the interface", "sort": "as an interstitial", "height_over_the_boundary_A": -0.6, "neighbours": "5 N at 2.49 to 2.86 Å and 5 Si at 2.66 to 3.07 Å", "moment_muB": {"r2SCAN": 1.0}, "counts_as_the_interface": true, "energy_eV": {"r2SCAN": 0.0, "HSE06": 0.0}, "potential_step_eV": {"r2SCAN": -0.28, "HSE06": -0.28}}, {"relaxed_in": "r2SCAN", "place": "the interface", "sort": "as an interstitial", "height_over_the_boundary_A": 2.0, "neighbours": "7 N at 2.47 to 2.78 Å and 3 Si at 2.73 to 2.76 Å", "moment_muB": {"r2SCAN": 1.0}, "counts_as_the_interface": true, "energy_eV": {"r2SCAN": 0.26}, "potential_step_eV": {"r2SCAN": -1.17}}], "change_in_an_electrons_potential_energy": {"about": "In r²SCAN, with the dopant on that lowest site: the median over the other atoms in slices of 4 Å, against the deep atoms of Si.", "height_over_the_boundary_A": [-31, -26, -22, -18, -14, -9, -6, -2, 2, 6, 10, 13], "eV": [0.0, 0.0, 0.0, 0.0, 0.0, -0.01, -0.02, -0.11, -0.28, -0.28, -0.28, -0.27]}, "structures": {"about": "Cartesian positions in Å, both relaxed in r²SCAN. The doped one has the lowest site at the interface, and began from PET-MAD's relaxed structure. Atoms count from 1.", "cell": [[7.6995, 0.0, 0.0], [-3.8497, 6.668, 0.0], [0.0, 0.0, 61.1867]], "boundary_z": 39.87, "held_atoms": [73, 74, 75, 76, 77, 78, 79, 80, 81, 82, 83, 84, 141, 142, 143, 144, 145, 146, 147, 148, 149, 150, 151, 152, 153, 154, 155, 156, 157, 158, 159, 160], "clean": ["Si 3.750 6.502 36.898", "Si 1.834 3.256 37.128", "Si -1.884 3.463 36.876", "Si 4.065 0.422 37.295", "Si 0.085 4.709 36.473", "Si 3.756 4.308 36.188", "Si 5.876 1.226 36.055", "Si 1.916 1.044 36.370", "Si 0.034 4.540 34.046", "Si 3.810 4.381 33.852", "Si 5.803 1.128 33.760", "Si 1.950 1.069 33.980", "Si 3.827 2.180 33.062", "Si 1.927 5.553 33.076", "Si -1.929 5.529 33.172", "Si 0.065 2.290 33.196", "Si 3.839 2.201 30.722", "Si 1.928 5.550 30.732", "Si -1.918 5.542 30.802", "Si 0.041 2.255 30.815", "Si 0.018 0.019 30.022", "Si 1.936 3.336 29.940", "Si -1.910 3.323 30.006", "Si -0.007 6.646 29.961", "Si 0.014 0.008 27.652", "Si 1.931 3.332 27.596", "Si -1.912 3.328 27.642", "Si -0.001 6.655 27.609", "Si 0.001 4.437 26.823", "Si 3.866 4.452 26.853", "Si 5.783 1.106 26.852", "Si 1.930 1.107 26.827", "Si 0.003 4.440 24.470", "Si 3.862 4.448 24.491", "Si 5.783 1.108 24.491", "Si 1.929 1.107 24.473", "Si 3.858 2.223 23.704", "Si 1.933 5.554 23.701", "Si -1.920 5.554 23.686", "Si 0.004 2.217 23.690", "Si 3.857 2.222 21.344", "Si 1.932 5.554 21.342", "Si -1.921 5.554 21.332", "Si 0.004 2.219 21.334", "Si -3.846 6.665 20.548", "Si 1.930 3.332 20.555", "Si -1.921 3.331 20.549", "Si 3.856 -0.001 20.555", "Si -3.847 6.666 18.192", "Si 1.929 3.332 18.197", "Si -1.921 3.332 18.193", "Si 3.855 -0.001 18.197", "Si 0.004 4.444 17.411", "Si 3.853 4.443 17.407", "Si 5.778 1.110 17.407", "Si 1.929 1.110 17.410", "Si 0.003 4.444 15.053", "Si 3.852 4.444 15.051", "Si 5.777 1.110 15.050", "Si 1.928 1.110 15.052", "Si 3.852 2.222 14.265", "Si 1.927 5.556 14.265", "Si -1.923 5.556 14.266", "Si 0.002 2.222 14.266", "Si 3.851 2.222 11.908", "Si 1.926 5.556 11.908", "Si -1.924 5.556 11.909", "Si 0.001 2.222 11.909", "Si -3.849 6.668 11.123", "Si 1.925 3.334 11.122", "Si -1.924 3.334 11.123", "Si 0.001 6.668 11.123", "Si 0.000 0.000 8.771", "Si 1.925 3.334 8.771", "Si -1.925 3.334 8.771", "Si 3.850 0.000 8.771", "Si 0.000 4.445 7.985", "Si 3.850 4.445 7.985", "Si 5.775 1.111 7.985", "Si 1.925 1.111 7.985", "H 0.000 4.445 6.500", "H 3.850 4.445 6.500", "H 5.775 1.111 6.500", "H 1.925 1.111 6.500", "N -0.601 5.926 40.351", "Si 1.660 0.026 40.510", "Si -0.329 4.212 40.524", "Si 4.643 0.295 40.396", "N 1.841 1.785 40.520", "N -1.924 3.444 40.427", "N 2.351 6.130 40.413", "N 3.290 3.790 41.828", "Si 4.868 3.040 41.846", "Si 3.110 5.524 41.881", "Si 1.897 2.754 41.949", "N 4.636 1.298 41.854", "N -2.985 6.196 41.982", "N 0.486 3.797 42.011", "N -0.580 5.993 43.371", "Si 1.681 0.035 43.406", "Si -0.401 4.257 43.404", "Si 4.672 0.362 43.332", "N 1.861 1.775 43.391", "N -1.989 3.513 43.326", "N 2.256 6.024 43.329", "N 3.257 3.786 44.790", "Si 4.857 3.077 44.784", "Si 3.063 5.522 44.795", "Si 1.855 2.746 44.830", "N 4.685 1.336 44.786", "N -3.041 6.238 44.834", "N 0.427 3.757 44.846", "N -0.599 6.004 46.270", "Si 1.652 0.035 46.279", "Si -0.407 4.268 46.277", "Si 4.655 0.375 46.244", "N 1.832 1.775 46.274", "N -2.002 3.548 46.244", "N 2.226 6.023 46.242", "N 3.245 3.786 47.701", "Si 4.844 3.085 47.691", "Si 3.049 5.521 47.696", "Si 1.842 2.749 47.714", "N 4.672 1.344 47.695", "N -3.055 6.238 47.717", "N 0.419 3.768 47.722", "N -0.608 6.008 49.181", "Si 1.641 0.042 49.166", "Si -0.417 4.271 49.164", "Si 4.650 0.377 49.149", "N 1.816 1.782 49.157", "N -2.011 3.550 49.142", "N 2.221 6.024 49.141", "N 3.239 3.787 50.614", "Si 4.837 3.082 50.588", "Si 3.050 5.524 50.590", "Si 1.830 2.755 50.600", "N 4.668 1.338 50.598", "N -3.054 6.247 50.609", "N 0.404 3.774 50.611", "N -0.613 6.010 52.189", "Si 1.636 0.048 52.069", "Si -0.424 4.271 52.068", "Si 4.649 0.376 52.059", "N 1.835 1.779 52.029", "N -2.022 3.577 52.020", "N 2.199 6.006 52.019", "N 3.236 3.788 53.620", "Si 4.842 3.139 53.479", "Si 2.994 5.503 53.480", "Si 1.870 2.722 53.487", "N 4.684 1.425 53.425", "N -3.141 6.222 53.433", "N 0.465 3.716 53.435", "H 5.633 3.572 54.653", "H 2.220 5.972 54.652", "H 1.851 1.821 54.662", "H 4.389 0.978 54.283", "H -2.613 6.195 54.294", "H 0.223 4.189 54.295", "Si 3.565 6.655 39.203", "Si 0.991 2.719 39.279", "Si 5.759 2.483 38.946", "N -0.389 1.714 38.982", "N 4.589 1.159 38.896"], "doped": ["Si 3.516 6.314 36.824", "Si 1.649 3.003 36.904", "Si -2.117 3.189 36.749", "Si 3.660 -0.197 36.804", "Si -0.171 4.257 36.031", "Si 3.559 4.125 36.036", "Si 5.545 0.922 36.011", "Si 1.648 0.781 36.114", "Si -0.180 4.198 33.675", "Si 3.613 4.170 33.678", "Si 5.579 0.871 33.665", "Si 1.698 0.846 33.733", "Si 3.627 1.951 32.911", "Si 1.724 5.321 32.877", "Si -2.135 5.296 32.938", "Si -0.192 1.979 32.889", "Si 3.656 1.993 30.551", "Si 1.748 5.339 30.527", "Si -2.112 5.330 30.569", "Si -0.174 2.004 30.536", "Si -0.171 -0.216 29.754", "Si 1.749 3.119 29.748", "Si -2.110 3.113 29.773", "Si -0.187 6.445 29.762", "Si -0.151 -0.192 27.398", "Si 1.771 3.143 27.393", "Si -2.084 3.142 27.411", "Si -0.161 6.474 27.403", "Si -0.157 4.256 26.617", "Si 3.699 4.258 26.611", "Si 5.620 0.923 26.623", "Si 1.773 0.925 26.609", "Si -0.133 4.284 24.259", "Si 3.721 4.285 24.255", "Si 5.643 0.951 24.262", "Si 1.795 0.951 24.253", "Si 3.723 2.066 23.470", "Si 1.796 5.400 23.474", "Si -2.052 5.400 23.468", "Si -0.129 2.066 23.472", "Si 3.745 2.093 21.112", "Si 1.819 5.427 21.115", "Si -2.030 5.427 21.111", "Si -0.106 2.093 21.114", "Si -3.953 6.542 20.327", "Si 1.822 3.208 20.328", "Si -2.027 3.208 20.325", "Si 3.747 -0.126 20.326", "Si -3.930 6.569 17.969", "Si 1.844 3.235 17.970", "Si -2.005 3.235 17.968", "Si 3.770 -0.099 17.968", "Si -0.077 4.351 17.182", "Si 3.772 4.351 17.182", "Si 5.697 1.017 17.181", "Si 1.847 1.017 17.183", "Si -0.055 4.378 14.824", "Si 3.795 4.378 14.825", "Si 5.720 1.044 14.824", "Si 1.870 1.044 14.825", "Si 3.797 2.159 14.038", "Si 1.873 5.493 14.038", "Si -1.977 5.493 14.038", "Si -0.052 2.159 14.038", "Si 3.819 2.185 11.681", "Si 1.895 5.519 11.681", "Si -1.955 5.520 11.681", "Si -0.030 2.185 11.681", "Si -3.877 6.635 10.894", "Si 1.897 3.301 10.894", "Si -1.953 3.301 10.894", "Si -0.028 6.635 10.894", "Si 0.000 0.000 8.542", "Si 1.925 3.334 8.542", "Si -1.925 3.334 8.542", "Si 3.850 0.000 8.542", "Si 0.000 4.445 7.757", "Si 3.850 4.445 7.757", "Si 5.775 1.111 7.757", "Si 1.925 1.111 7.757", "H 0.000 4.445 6.272", "H 3.850 4.445 6.272", "H 5.775 1.111 6.272", "H 1.925 1.111 6.272", "N -0.577 6.026 40.386", "Si 1.675 0.089 40.475", "Si -0.298 4.324 40.514", "Si 4.641 0.443 40.400", "N 1.792 1.866 40.483", "N -1.877 3.563 40.424", "N 2.346 6.176 40.397", "N 3.320 3.845 41.767", "Si 4.924 3.096 41.856", "Si 3.119 5.598 41.876", "Si 1.900 2.813 41.929", "N 4.687 1.368 41.918", "N -2.976 6.270 41.959", "N 0.517 3.878 41.997", "N -0.559 6.053 43.380", "Si 1.700 0.088 43.389", "Si -0.370 4.322 43.402", "Si 4.699 0.415 43.355", "N 1.877 1.832 43.370", "N -1.959 3.580 43.338", "N 2.275 6.062 43.335", "N 3.284 3.823 44.776", "Si 4.885 3.118 44.789", "Si 3.089 5.560 44.792", "Si 1.877 2.788 44.822", "N 4.715 1.379 44.809", "N -3.019 6.283 44.821", "N 0.452 3.802 44.843", "N -0.578 6.037 46.272", "Si 1.672 0.068 46.271", "Si -0.385 4.302 46.278", "Si 4.677 0.406 46.253", "N 1.850 1.809 46.263", "N -1.981 3.584 46.252", "N 2.247 6.050 46.241", "N 3.261 3.808 47.697", "Si 4.861 3.109 47.695", "Si 3.066 5.543 47.693", "Si 1.857 2.771 47.712", "N 4.690 1.367 47.704", "N -3.039 6.263 47.708", "N 0.435 3.791 47.723", "N -0.597 6.023 49.182", "Si 1.652 0.056 49.162", "Si -0.406 4.285 49.166", "Si 4.661 0.390 49.150", "N 1.827 1.797 49.152", "N -2.000 3.566 49.148", "N 2.232 6.038 49.138", "N 3.244 3.794 50.614", "Si 4.842 3.088 50.588", "Si 3.055 5.530 50.589", "Si 1.835 2.761 50.601", "N 4.674 1.345 50.601", "N -3.049 6.256 50.604", "N 0.410 3.780 50.613", "N -0.613 6.010 52.189", "Si 1.636 0.048 52.069", "Si -0.424 4.271 52.068", "Si 4.649 0.376 52.059", "N 1.835 1.779 52.029", "N -2.022 3.577 52.020", "N 2.199 6.006 52.019", "N 3.236 3.788 53.620", "Si 4.842 3.139 53.479", "Si 2.994 5.503 53.480", "Si 1.870 2.722 53.487", "N 4.684 1.425 53.425", "N -3.141 6.222 53.433", "N 0.465 3.716 53.435", "H 5.633 3.572 54.653", "H 2.220 5.972 54.652", "H 1.851 1.821 54.662", "H 4.389 0.978 54.283", "H -2.613 6.195 54.295", "H 0.223 4.189 54.295", "Si 3.536 6.696 39.158", "Si 0.916 2.737 39.204", "Si 5.758 2.512 38.965", "N -0.420 1.725 38.907", "N 4.485 1.473 39.117", "Na 3.444 3.779 39.276"]}, "notes_on_the_results": {"warnings": ["At the interface r²SCAN puts Na 0.28 eV lower in place of N, so the main values aren't those of its lowest site.", "1 of the proposed sites gave no result in DFT, so a lower one may have been lost."]}, "run_times": ["r²SCAN relaxation in our DFT code, 62 runs (165 to 166 atoms): 102 to 1,895 s each on 16 vCPUs (AMD EPYC).", "search of the dopant's sites with the learned potential PET-MAD (165 atoms): 827 s on 16 vCPUs (AMD EPYC).", "r²SCAN single point in our DFT code, 15 runs (2 to 166 atoms): 4 to 248 s each on 16 vCPUs (AMD EPYC).", "r²SCAN relaxation in our DFT code, with no result: 5,947 s on 16 vCPUs (AMD EPYC).", "r²SCAN single point in our DFT code, 3 runs (166 atoms): 279 to 411 s each on 32 vCPUs (AMD EPYC).", "HSE06 single point in our DFT code, 7 runs (2 to 166 atoms): 7 to 274 s each on 16 vCPUs (AMD EPYC).", "HSE06 single point in our DFT code, 3 runs (165 to 166 atoms): 132 to 269 s each on 32 vCPUs (AMD EPYC).", "r²SCAN band edges of a bulk crystal in our DFT code, 4 runs (2 to 14 atoms): 4 to 10 s each on 16 vCPUs (AMD EPYC).", "HSE06 band edges of a bulk crystal in our DFT code, 2 runs (2 to 14 atoms): 6 to 14 s each on 16 vCPUs (AMD EPYC)."]}